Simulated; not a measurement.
{"defect": "interstitial C", "place": "4.0 Å into the amorphous Al₂O₃ from interface 2, the C face, (000-1), of 4H-SiC under Al₂O₃", "stack": "Al₂O₃ on 4H-SiC(0001)", "series": ["interstitial C in a stack of Al₂O₃ on 4H-SiC(0001), by its depth at interface 2, the C face, (000-1), of 4H-SiC under Al₂O₃"], "model": "The clean cell has 285 atoms and is 11.1 × 11.1 Å in the plane. It repeats 12 Å of 4H-SiC and 12 Å of amorphous Al₂O₃, with no vacuum. The cell is a periodic stack of 12 Å of 4H-SiC(0001), at its own r²SCAN lattice in the plane, and 12 Å of amorphous Al₂O₃, of about 3.1 g/cm³. The channel's two faces have 13 Si–O, 7 C–Al, 6 C–O, 2 C–H and 2 Si–H bonds. The film has just enough oxygen to close every shell. The learned potentials NEP89 and PET-MAD melted the film and cooled it over about 90 ps, with restraints that kept the faces' chosen bonds, the layers and a small dipole, and kept it from crystallising. It was chosen from several such quenches for a clean gap and a weak field in the channel, in r²SCAN. r²SCAN made and undid 12 defects in it, to let it settle, and relaxed its atoms and its period. A real interface has many local structures, and this is only one model. The disorder of so small a cell leaves a built-in field of about 0.9 V/nm in the film, in HSE06, which shifts its levels with depth.", "method": "Plane-wave PAW DFT in our DFT code, with waves that fade out about a cutoff of 510 eV and end at 561, the one k-point (¼, ¼, ¼) and 0.01 eV of Gaussian smearing. The meta-GGA r²SCAN and the screened hybrid HSE06 each relaxed all the atoms, at a fixed lattice. The learned potential PET-MAD, which knows no charge, relaxed 78 starts near this site and proposed 32 forms. Rough neutral single points, and then the relaxed states' orbitals, suggested which charges could be stable with the Fermi level between about -1.6 and 3.5 eV on HSE06's scale below. No charge past ±4 was tried, nor past ±2 in a cell that differs from the clean one only by an O atom or an added H. r²SCAN relaxed the likeliest forms, and some that were built by rule, with the charge +2, +1, 0, −1, −2, −3 or −4. In each charge that it held, it also relaxed any new form among the lowest two that another learned potential found from those forms and 32 or more distortions. That search had two rounds, whose starts and forms are counted together, repeats included. The second had more and other distortions, and handed up to twice as many forms to r²SCAN. HSE06 relaxed the lowest of them and further starts, with the charge +2, +1, 0, −1, −2, −3 or −4. Each charge's lowest state was then solved again, in every functional, with a free spin and a search for lower electronic states. A charge counts only if it stays at the defect. Its periodic images are removed by this study's own solution of Komsa and Pasquarello's model, with a Gaussian charge and a fitted dipole between layers of calculated permittivity, lined up at the far atoms. As a check, HSE06 relaxed each state again in a cell of twice the area, without that search. A layer's band edges are calculated apart, in the same functional on a k-mesh, and lined up by the potential at its inner atoms. They are the bulk material's, and lack a thin layer's confinement, though a monolayer's are those of the lone sheet. A crystal's have r²SCAN's shift from spin–orbit coupling, which nothing else has, and a glass's lie in the tails of its bands. No energy has vibrations or temperature.", "known_errors": "Against 10 measured levels of dangling bonds at Si and SiC under SiO₂, HSE06 was 0.58 eV off on average (28% of the gap). That failed our check, as it did no better between like cases than predicting no change. On Si its +1/0 levels were on average 0.31 eV too low (28%), and its 0/−1 levels 0.13 eV too high (12%). On SiC those of a C adatom over a second-layer C, which may not be the measured centre, were 2.01 eV too high (62%). On the hollow site, which was tried afterwards, its +1/0 level was 0.43 eV too low (13%), and its 0/−1 level 0.92 eV too high (28%). Against 46 measured levels of main-group defects in bulk crystals, placed in the middle of such stacks' channels, HSE06 gave a value for 43, and was 0.13 eV off on average (7% of the gap). That missed our marks, but beat predicting no change between like cases. Against 24 measured levels of transition metals placed likewise, HSE06 was 0.18 eV off on average (13% of the gap). That passed our check. Against 9 measured levels in insulators, which are less surely assigned, HSE06 gave a value for 7, and was 0.54 eV off on average (8% of the insulator's calculated gap), mostly too low. That missed our marks, but beat predicting no change between like cases. Against 36 measured valence offsets at insulators, HSE06 was 0.73 eV off on average (36% of their size), mostly too low. That missed our marks, but beat predicting no change between like cases. HSE06's isotropic hyperfine couplings were a median of 22% from 9 measured ones. That missed our marks, but beat predicting no change between like cases. This stack's HSE06 barrier for holes from 4H-SiC into amorphous Al₂O₃, at its (0001) face, is 0.25 eV (14%) under one laboratory's measurement. This stack's HSE06 barrier for electrons from 4H-SiC into amorphous Al₂O₃, at its (0001) face, is 0.89 eV (57%) under one laboratory's measurement. A 4×4 k-mesh moved r²SCAN's formation energies of seven defects by up to 0.03 eV (about 1%) in a stack on Si that is 12 Å wide, and a Si vacancy's by 0.18 eV (about 5%) in one of 11 Å. The search for forms had one round unless the method says two, and it can miss a lower one, above all in a glass. After one round, a harder search put some charge over 0.1 eV lower in r²SCAN in 18 of 70 random defects, by 0.55 eV on average (19% of those formation energies) and up to 1.3. After two, a third round did so in 8 of 50 others, by 0.47 eV on average (23% of those formation energies) and up to 1.0. A state with fewer than two unpaired electrons had our DFT code's light search for lower electronic states, and its standard one lowered none of 180 such states. In 139 defects, VASP's r²SCAN levels on the same structures differed by 0.02 eV on average (0.8% of the first layer's HSE06 gap).", "notes": ["In HSE06 these atoms have left their sites in the clean stack, by up to 2.0 Å: in charge 0, O227; in charge −1, −2, −3 and −4, O174. The energies and levels of such a charge include that rearrangement.", "In HSE06's charge 0 and −4 the stack has rebonded well beyond the defect, and an atom over 5 Å away has moved by over 1 Å. Its energy and levels include that rearrangement.", "In HSE06's charge −4 the added atom has pushed one of the stack's own over 2 Å away. The place given is the added atom's, and the trap may lie several Å from it.", "A cell of twice the area moves HSE06's energy of charge +2 by +0.27 eV, +1 by +0.19 eV, −1 by -0.16 eV and −2 by -0.16 eV, so the values aren't converged to better than that.", "The defect may have further levels in its own layer's wider gap, since a charge whose orbital lies in the bands of 4H-SiC can't be kept on it here.", "A level within about 1 eV of an edge of amorphous Al₂O₃ may be that of a carrier which the glass traps by itself, beside the defect.", "In charge −1 it lies 2.9 Å into the amorphous Al₂O₃ from interface 2, the C face, (000-1), of 4H-SiC under Al₂O₃.", "In charge −3 it lies 3.0 Å into the amorphous Al₂O₃ from interface 2, the C face, (000-1), of 4H-SiC under Al₂O₃.", "In charge −4 it lies 2.9 Å into the amorphous Al₂O₃ from interface 2, the C face, (000-1), of 4H-SiC under Al₂O₃.", "In the cell of twice the area, the stack rearranged far from the defect in charge −3, so that gives no check."], "conventions": "Edges, levels and orbitals count from each functional's own valence edge of 4H-SiC, where that layer comes nearest to the defect. A formation energy has the Fermi level there, and exchanges atoms with graphite. A solid element has its r²SCAN structure, a dense k-mesh, and no spin unless it's Cr, Mn, Fe, Co or Ni. Atoms keep their numbers in the clean stack. The near atoms' places count from the defect's centre, with z across the layers. Each is at its periodic image nearest that, so a bond may cross the cell's edge. An IAO charge is an atom's charge in our DFT code's intrinsic atomic orbitals. A distortion includes any shift of whole layers against each other, which so small a cell can exaggerate.", "band_edges_eV": {"HSE06": {"4H-SiC": {"valence": 0.0, "conduction": 3.13}, "amorphous Al₂O₃": {"valence": -2.08, "conduction": 3.36}}, "HISS": {"4H-SiC": {"valence": 0.0, "conduction": 3.67}, "amorphous Al₂O₃": {"valence": -2.41, "conduction": 4.1}}, "TASK": {"4H-SiC": {"valence": 0.0, "conduction": 2.96}, "amorphous Al₂O₃": {"valence": -1.88, "conduction": 4.24}}, "r²SCAN": {"4H-SiC": {"valence": 0.0, "conduction": 2.6}, "amorphous Al₂O₃": {"valence": -1.66, "conduction": 2.72}}, "G₀W₀ from HSE06, in the bulk crystal, on HSE06's scale, with no like correction to the defect's levels": {"known_error": "G₀W₀'s edges aren't shown to be better than the hybrids'.", "4H-SiC": {"valence": -0.68, "conduction": 3.01}}}, "lowest held charges as the Fermi level rises through the gap of 4H-SiC": {"HSE06": ["+2", "0", "−3", "−4"], "HISS": ["+2", "0", "−3", "−4"], "TASK": ["+2", "0", "−3", "−4"], "r²SCAN": ["+2", "0", "−3", "−4"]}, "charge_transition_levels": [{"charges": "+2/+1", "eV": {"HSE06": 1.09, "HISS": 1.42, "TASK": 0.62}, "against 4H-SiC": {"in the gap": ["HSE06", "HISS", "TASK", "r²SCAN"]}, "in_HSE06": {"both_charges_can_be_the_lowest": false, "note": "The two charges differ in their bonds, so the distortion and any relaxation energy include that rebonding, which may have a barrier.", "from the edges of 4H-SiC, eV": {"over_valence": 1.09, "under_conduction": 2.05}, "from the edges of amorphous Al₂O₃, eV": {"over_valence": 3.17, "under_conduction": 2.27}, "at the fixed atoms of charge +2": {"vertical_level_eV": 3.12, "relaxation_energy_eV": 2.03}, "eV in a cell of twice the area": 1.0}}, {"charges": "+2/0", "eV": {"HSE06": 0.85, "HISS": 1.18, "TASK": 0.12}, "against 4H-SiC": {"in the gap": ["HSE06", "HISS", "TASK", "r²SCAN"]}, "in_HSE06": {"both_charges_can_be_the_lowest": true, "mass_weighted_distortion_angstrom_root_u": 18.2, "note": "The two charges differ in their bonds, so the distortion and any relaxation energy include that rebonding, which may have a barrier.", "from the edges of 4H-SiC, eV": {"over_valence": 0.85, "under_conduction": 2.29}, "from the edges of amorphous Al₂O₃, eV": {"over_valence": 2.93, "under_conduction": 2.51}, "eV in a cell of twice the area": 0.73}}, {"charges": "+1/0", "eV": {"HSE06": 0.61, "HISS": 0.94, "TASK": -0.37, "r²SCAN": 0.11}, "against 4H-SiC": {"in the gap": ["HSE06", "HISS", "r²SCAN"], "under the valence edge": ["TASK"]}, "in_HSE06": {"both_charges_can_be_the_lowest": false, "mass_weighted_distortion_angstrom_root_u": 16.3, "note": "The two charges differ in their bonds, so the distortion and any relaxation energy include that rebonding, which may have a barrier.", "from the edges of 4H-SiC, eV": {"over_valence": 0.61}, "from the edges of amorphous Al₂O₃, eV": {"over_valence": 2.68, "under_conduction": 2.75}, "at the fixed atoms of charge +1": {"vertical_level_eV": 3.15, "relaxation_energy_eV": 2.55}, "eV in a cell of twice the area": 0.46}}, {"charges": "0/−1", "eV": {"HSE06": 3.1, "HISS": 3.32, "TASK": 3.25, "r²SCAN": 2.57}, "against 4H-SiC": {"in the gap": ["HSE06", "HISS", "r²SCAN"], "over the conduction edge": ["TASK"]}, "in_HSE06": {"both_charges_can_be_the_lowest": false, "mass_weighted_distortion_angstrom_root_u": 24.8, "note": "The two charges differ in their bonds, so the distortion and any relaxation energy include that rebonding, which may have a barrier.", "from the edges of 4H-SiC, eV": {"over_valence": 3.1, "under_conduction": 0.03}, "from the edges of amorphous Al₂O₃, eV": {"over_valence": 5.18, "under_conduction": 0.26}, "at the fixed atoms of charge −1": {"relaxation_energy_eV": 2.75}, "eV in a cell of twice the area": 2.91}}, {"charges": "0/−3", "eV": {"HSE06": 2.45, "HISS": 2.8, "TASK": 2.06, "r²SCAN": 1.91}, "against 4H-SiC": {"in the gap": ["HSE06", "HISS", "TASK", "r²SCAN"]}, "in_HSE06": {"both_charges_can_be_the_lowest": true, "note": "The two charges differ in their bonds, so the distortion and any relaxation energy include that rebonding, which may have a barrier.", "from the edges of 4H-SiC, eV": {"over_valence": 2.45, "under_conduction": 0.68}, "from the edges of amorphous Al₂O₃, eV": {"over_valence": 4.53, "under_conduction": 0.91}}}, {"charges": "−1/−2", "against 4H-SiC": {"in the gap": ["HSE06", "HISS", "TASK", "r²SCAN"]}, "in_HSE06": {"both_charges_can_be_the_lowest": false, "mass_weighted_distortion_angstrom_root_u": 15.9, "note": "The two charges differ in their bonds, so the distortion and any relaxation energy include that rebonding, which may have a barrier.", "from the edges of 4H-SiC, eV": {"under_conduction": 1.19}, "from the edges of amorphous Al₂O₃, eV": {"over_valence": 4.03}, "at the fixed atoms of charge −1": {"vertical_level_eV": 3.95, "relaxation_energy_eV": 2.01}, "eV in a cell of twice the area": 1.94}}, {"charges": "−2/−3", "against 4H-SiC": {"in the gap": ["HSE06", "HISS", "TASK", "r²SCAN"]}, "in_HSE06": {"both_charges_can_be_the_lowest": false, "note": "The two charges differ in their bonds, so the distortion and any relaxation energy include that rebonding, which may have a barrier.", "from the edges of 4H-SiC, eV": {"under_conduction": 0.83}, "from the edges of amorphous Al₂O₃, eV": {"over_valence": 4.39, "under_conduction": 1.05}, "at the fixed atoms of charge −3": {"vertical_level_eV": 0.53, "relaxation_energy_eV": 1.78}}}, {"charges": "−3/−4", "eV": {"HSE06": 2.78, "HISS": 3.35, "TASK": 2.34, "r²SCAN": 2.48}, "against 4H-SiC": {"in the gap": ["HSE06", "HISS", "TASK", "r²SCAN"]}, "in_HSE06": {"both_charges_can_be_the_lowest": true, "note": "The two charges differ in their bonds, so the distortion and any relaxation energy include that rebonding, which may have a barrier.", "from the edges of 4H-SiC, eV": {"over_valence": 2.78}, "from the edges of amorphous Al₂O₃, eV": {"over_valence": 4.86}, "at the fixed atoms of charge −3": {"vertical_level_eV": 4.18}, "at the fixed atoms of charge −4": {"vertical_level_eV": 0.89, "relaxation_energy_eV": 1.89}}}], "U = E(q+1) + E(q−1) − 2E(q), in eV, by q": {"+1": {"HSE06": -0.48, "TASK": -1.0}, "0": {"HSE06": 2.5, "HISS": 2.38, "TASK": 3.63, "r²SCAN": 2.46}, "−2": {"HISS": 0.0, "TASK": 0.6}}, "charge_states": [{"charge": "+2", "formation_energy_eV": {"HSE06": 1.4, "HISS": 0.8, "r²SCAN": 2.47}, "in_HSE06": {"net_spin_moment_mu_B": 0, "atoms": [{"atom": "C286", "bonds_angstrom": {"O239": 1.273, "O262": 1.276, "Al267": 1.983}, "bond_angles_degrees": [112.7, 121.5, 122.3], "iao_charge": 0.26}, {"atom": "O187", "bonds_angstrom": {"Al253": 1.761, "Al208": 1.822, "Al231": 1.858}, "bond_angles_degrees": [108.1, 122.3, 123.2], "iao_charge": -0.88, "iao_charge_in_the_clean_stack": -0.9}, {"atom": "Al243", "bonds_angstrom": {"O285": 1.753, "O211": 1.801, "O194": 1.814, "O205": 1.856}, "bond_angles_degrees": [86.8, 94.4, 110.4, 111.9, 115.0, 130.3], "iao_charge": 1.38, "iao_charge_in_the_clean_stack": 1.38}, {"atom": "Al224", "bonds_angstrom": {"O173": 1.749, "O259": 1.761, "O227": 1.772, "O190": 1.775}, "bond_angles_degrees": [92.4, 94.9, 106.3, 116.6, 118.1, 119.8], "iao_charge": 1.35, "iao_charge_in_the_clean_stack": 1.31}, {"atom": "O262", "bonds_angstrom": {"C286": 1.276, "Al231": 2.011, "Al255": 2.065}, "bond_angles_degrees": [92.5, 92.8, 156.1], "iao_charge": -0.45, "iao_charge_in_the_clean_stack": -0.9}, {"atom": "O227", "bonds_angstrom": {"Al224": 1.772, "Al251": 1.871, "Al255": 2.079}, "bond_angles_degrees": [110.6, 111.7, 134.2], "iao_charge": -0.88, "iao_charge_in_the_clean_stack": -0.86}, {"atom": "Al249", "bonds_angstrom": {"O178": 1.803, "O256": 1.828, "O173": 1.93, "C4": 1.967}, "bond_angles_degrees": [89.7, 95.3, 110.1, 115.3, 123.7, 125.4], "iao_charge": 1.19, "iao_charge_in_the_clean_stack": 1.18}, {"atom": "O239", "bonds_angstrom": {"C286": 1.273, "Al210": 1.833, "Al255": 2.103}, "bond_angles_degrees": [90.8, 126.8, 140.5], "iao_charge_in_the_clean_stack": -0.89}], "new_bonds_angstrom": {"O187–Al231": 1.86, "O205–Al243": 1.86, "O239–C286": 1.27, "O262–C286": 1.28, "Al267–C286": 1.98}, "broken_bonds_angstrom": {"O187–Al243": 3.32, "Al224–O262": 2.97, "O227–Al249": 2.69, "O239–Al267": 2.87}, "largest_move_of_a_host_atom_angstrom": {"within 5 Å": 1.29, "beyond": 0.52}, "localised_orbitals": [{"eV": 2.46, "spin": "both", "filling": 0.0, "share_on_the_near_atoms": 0.94, "largest_shares": {"C286": 0.48, "O262": 0.16, "O239": 0.13}}], "near_atoms_angstrom": {"O227": [0.25, 0.03, 1.07], "Al255": [0.3, -0.83], "O262": [-1.4, -0.8], "C286": [-0.73, 1.43, -0.95], "O239": [0.46, 1.21, -1.35], "Al224": [-1.13, -0.55, 2.02], "O240": [-0.08, -2.44, -0.22], "O252": [2.02, -0.9, -1.13], "Al251": [0.95, 1.6, 1.82], "O272": [0.03, -1.3, -2.62], "O229": [-0.59, 2.58, 1.59], "O178": [2.62, -0.6, 1.85], "Al267": [-1.26, 3.11, -0.06], "O259": [-2.43, 0.59, 2.29], "O190": [-1.52, -2.28, 2.04], "O173": [-0.24, -0.66, 3.52], "Al249": [1.48, -1.37, 3.02], "Al210": [1.5, 2.33, -2.35], "Al231": [-3.08, 1.18, -1.55], "O256": [1.27, -2.91, 2.06], "O182": [2.14, 0.87, -3.16], "O194": [-2.58, 0.2, -3.04], "O187": [-3.7, 2.69, -2.43], "O205": [-1.33, -0.61, -5.07], "C4": [2.04, -1.32, 4.9], "Al243": [-2.72, 0.59, -4.81], "Al208": [-3.39, 4.38, -1.83], "O285": [-2.18, 2.23, -5.16], "O211": [-4.5, -4.87], "Al253": [-5.2, 2.69, -3.35]}}, "change of HSE06's formation energy in a cell of twice the area, eV": 0.27, "higher_forms_without_the_electronic_search": {"r²SCAN": [{"eV_higher": 0.2, "net_spin_moment_mu_B": 0, "new_bonds_angstrom": {"O152–Al273": 2.17, "O187–Al231": 1.88, "O205–Al243": 1.86, "O226–Al268": 2.08, "O239–C286": 1.34, "O262–C286": 1.26}, "broken_bonds_angstrom": {"O182–Al273": 3.19, "O187–Al243": 3.23, "Al209–O252": 2.38, "Al224–O262": 2.62, "O227–Al255": 2.75, "O239–Al255": 3.02, "Al255–O262": 2.7}}, {"net_spin_moment_mu_B": 0, "new_bonds_angstrom": {"O152–Al273": 2.2, "O155–Al273": 1.94, "O187–Al231": 1.97, "O205–Al243": 1.85, "O226–Al268": 2.08, "O227–C286": 1.53, "O239–C286": 1.42, "O262–C286": 1.38}, "broken_bonds_angstrom": {"O182–Al273": 3.23, "O187–Al243": 3.16, "Al209–O252": 2.44, "O227–Al249": 2.85, "O227–Al255": 2.73, "O239–Al255": 3.0, "Al255–O262": 2.71}}, {"eV_higher": 0.94, "net_spin_moment_mu_B": 0, "new_bonds_angstrom": {"O152–Al273": 2.17, "O155–Al273": 1.97, "O184–Al210": 2.07, "O187–Al231": 1.89, "O205–Al243": 1.86, "Al210–O262": 2.12, "O226–Al268": 2.06, "O227–C286": 1.3, "O239–Al251": 1.91, "O239–C286": 1.28, "Al255–C286": 1.96, "O262–Al267": 1.8}, "broken_bonds_angstrom": {"O182–Al273": 3.37, "O187–Al243": 3.32, "Al209–O252": 2.63, "Al224–O262": 4.32, "O227–Al249": 2.77, "O227–Al255": 2.82, "O239–Al255": 2.89, "O239–Al267": 2.94, "Al255–O262": 3.36}}, {"eV_higher": 0.99, "net_spin_moment_mu_B": 0, "new_bonds_angstrom": {"O152–Al273": 1.93, "O155–Al273": 2.05, "O182–C286": 1.32, "Al186–O272": 2.0, "O191–Al210": 1.8, "O226–Al268": 1.91, "O239–C286": 1.27, "Al255–C286": 2.0}, "broken_bonds_angstrom": {"O182–Al209": 2.59, "O182–Al273": 3.87, "O191–Al217": 2.73, "O191–Al264": 2.62, "O239–Al255": 3.02, "Al255–O272": 2.38}}, {"eV_higher": 1.54, "net_spin_moment_mu_B": 0, "new_bonds_angstrom": {"O152–Al273": 2.08, "O155–Al273": 1.99, "O182–C286": 1.3, "O184–Al210": 1.9, "Al186–O272": 2.14, "O226–Al268": 2.08, "O239–C286": 1.3, "Al255–C286": 1.99}, "broken_bonds_angstrom": {"O182–Al209": 2.3, "O182–Al273": 3.66, "O227–Al249": 2.51, "O239–Al255": 2.96}}, {"eV_higher": 1.65, "net_spin_moment_mu_B": 0, "new_bonds_angstrom": {"O155–Al273": 2.12, "Al210–O226": 1.8, "O223–Al273": 2.0, "O239–C286": 1.12, "Al267–C286": 2.07}, "broken_bonds_angstrom": {"Al210–O239": 2.5, "O227–Al255": 2.45, "O239–Al255": 3.15, "O239–Al267": 3.13}}, {"net_spin_moment_mu_B": 0, "new_bonds_angstrom": {"O155–Al273": 2.23, "Al210–O226": 1.8, "O223–Al273": 1.99, "O239–C286": 1.13, "Al255–C286": 2.28}, "broken_bonds_angstrom": {"Al188–O219": 2.64, "Al210–O239": 2.69, "O227–Al249": 2.5, "O239–Al255": 3.35, "O239–Al267": 2.85}}]}}, {"charge": "+1", "formation_energy_eV": {"HSE06": 2.48, "HISS": 2.22, "r²SCAN": 3.05}, "in_HSE06": {"net_spin_moment_mu_B": 1, "atoms": [{"atom": "C286", "bonds_angstrom": {"O239": 1.349, "O262": 1.387, "Al267": 1.999, "Al231": 2.14}, "bond_angles_degrees": [86.2, 93.8, 106.8, 112.8, 128.5, 128.8], "iao_charge": -0.03}, {"atom": "O187", "bonds_angstrom": {"Al253": 1.761, "Al208": 1.825, "Al231": 1.849}, "bond_angles_degrees": [110.0, 120.0, 124.0], "iao_charge": -0.88, "iao_charge_in_the_clean_stack": -0.9}, {"atom": "Al243", "bonds_angstrom": {"O285": 1.755, "O211": 1.809, "O194": 1.815, "O205": 1.854}, "bond_angles_degrees": [86.6, 96.0, 110.9, 112.9, 113.8, 129.9], "iao_charge": 1.38, "iao_charge_in_the_clean_stack": 1.38}, {"atom": "O227", "bonds_angstrom": {"Al251": 1.768, "Al224": 1.787, "Al249": 2.01}, "bond_angles_degrees": [95.0, 108.9, 117.3], "iao_charge": -0.89, "iao_charge_in_the_clean_stack": -0.86}, {"atom": "Al255", "bonds_angstrom": {"O252": 1.748, "O240": 1.78, "O272": 1.818, "O262": 1.884, "O239": 2.023}, "iao_charge": 1.32, "iao_charge_in_the_clean_stack": 1.29}, {"atom": "Al231", "bonds_angstrom": {"O192": 1.845, "O187": 1.849, "O194": 1.861, "O219": 2.032, "C286": 2.14}, "iao_charge": 1.27, "iao_charge_in_the_clean_stack": 1.33}, {"atom": "O262", "bonds_angstrom": {"C286": 1.387, "Al255": 1.884, "Al224": 2.041}, "bond_angles_degrees": [94.7, 108.6, 122.3], "iao_charge": -0.55, "iao_charge_in_the_clean_stack": -0.9}, {"atom": "O239", "bonds_angstrom": {"C286": 1.349, "Al210": 1.831, "Al255": 2.023}, "bond_angles_degrees": [89.9, 130.8, 137.2], "iao_charge": -0.54, "iao_charge_in_the_clean_stack": -0.89}], "new_bonds_angstrom": {"O184–Al210": 2.13, "O187–Al231": 1.85, "O205–Al243": 1.85, "Al231–C286": 2.14, "O239–C286": 1.35, "O262–C286": 1.39, "Al267–C286": 2.0}, "broken_bonds_angstrom": {"O187–Al243": 3.33, "O227–Al255": 2.71, "Al231–O262": 2.63, "O239–Al267": 2.81}, "largest_move_of_a_host_atom_angstrom": {"within 5 Å": 1.31, "beyond": 0.54}, "hirshfeld_spins": {"C286": 0.43, "O239": 0.14, "O262": 0.13, "Al231": 0.09}, "hyperfine_couplings_MHz": [{"atom": "Al231", "isotope": "Al-27", "isotropic": 193.8, "principal_values": [180.7, 181.0, 219.8]}, {"atom": "C286", "isotope": "C-13", "isotropic": 38.7, "principal_values": [-24.2, -20.1, 160.2]}, {"atom": "Al267", "isotope": "Al-27", "isotropic": 109.3, "principal_values": [99.0, 99.9, 129.0]}, {"atom": "O262", "isotope": "O-17", "isotropic": -24.2, "principal_values": [-67.7, -3.0, -1.7]}], "localised_orbitals": [{"eV": -0.21, "spin": "up", "filling": 1.0, "share_on_the_near_atoms": 0.85, "largest_shares": {"C286": 0.37, "O239": 0.14, "O262": 0.13, "Al231": 0.06}}, {"eV": 2.54, "spin": "down", "filling": 0.0, "share_on_the_near_atoms": 0.95, "largest_shares": {"C286": 0.42, "O239": 0.12, "O262": 0.11, "Al231": 0.1}}], "included_correction_for_periodic_images_eV": 0.08, "near_atoms_angstrom": {"O262": [-1.2, -0.17, -0.2], "Al255": [0.31, -0.98, -0.97], "O227": [0.54, 0.08, 1.51], "C286": [-0.98, 1.07], "O239": [0.19, 0.98, -1.46], "Al224": [-1.13, -0.45, 1.82], "O252": [2.05, -0.9, -1.14], "O240": [0.05, -2.62, -0.32], "Al251": [0.96, 1.74, 1.94], "O272": [0.07, -1.45, -2.71], "Al267": [-1.29, 2.89, -0.01], "O229": [-0.59, 2.66, 1.67], "Al210": [1.31, 2.28, -2.08], "Al249": [1.37, -1.17, 2.84], "O178": [2.78, -0.74, 1.81], "Al231": [-2.97, 1.22, -1.57], "O173": [-0.42, -0.63, 3.53], "O182": [2.1, 0.92, -3.11], "O219": [-3.07, 2.39, 0.09], "O194": [-2.51, 0.15, -3.02], "O192": [-4.09, -0.06, -0.85], "O187": [-3.67, 2.7, -2.43], "O205": [-1.31, -0.66, -5.08], "Al243": [-2.68, 0.55, -4.78], "Al208": [-3.33, 4.37, -1.78], "O285": [-2.16, 2.19, -5.16], "O211": [-4.47, 0.33, -4.85], "Al253": [-5.18, 2.69, -3.33]}}, "change of HSE06's formation energy in a cell of twice the area, eV": 0.19, "higher_forms_without_the_electronic_search": {"r²SCAN": [{"eV_higher": 1.02, "net_spin_moment_mu_B": 1, "new_bonds_angstrom": {"O166–Al263": 1.81, "O174–Al234": 2.25, "O174–C286": 1.38, "Al234–O283": 1.87, "O250–C286": 1.37, "Al251–C286": 2.03, "Al277–C286": 2.14}, "broken_bonds_angstrom": {"O174–Al251": 2.91, "O174–Al277": 2.57, "Al234–O250": 2.89, "Al263–O283": 3.46}}, {"eV_higher": 1.28, "net_spin_moment_mu_B": 1, "new_bonds_angstrom": {"O152–Al273": 2.25, "O155–Al273": 1.93, "O187–Al231": 1.96, "O205–Al243": 1.86, "O226–Al268": 2.07, "O239–C286": 1.43, "Al255–C286": 1.88, "O262–C286": 1.37}, "broken_bonds_angstrom": {"O182–Al273": 3.14, "O187–Al243": 3.16, "Al209–O252": 2.41, "O227–Al255": 2.98, "O239–Al255": 3.03, "Al255–O262": 2.78}}, {"eV_higher": 1.39, "net_spin_moment_mu_B": 1, "new_bonds_angstrom": {"O155–Al273": 2.21, "Al210–O226": 1.88, "O223–Al273": 2.03, "O239–C286": 1.2, "Al267–C286": 2.12}, "broken_bonds_angstrom": {"O239–Al255": 3.18, "O239–Al267": 2.79}}, {"eV_higher": 1.57, "net_spin_moment_mu_B": 1, "new_bonds_angstrom": {"Al210–O226": 1.93, "Al210–C286": 2.23, "O223–Al273": 2.05, "Al231–O239": 2.08, "O239–C286": 1.22, "Al255–C286": 2.38}, "broken_bonds_angstrom": {"Al210–O239": 3.02, "O239–Al255": 2.97}}, {"eV_higher": 1.65, "net_spin_moment_mu_B": 1, "new_bonds_angstrom": {"Al210–O226": 1.82, "O223–Al273": 1.97, "O239–C286": 1.22}, "broken_bonds_angstrom": {"Al210–O239": 2.98, "O239–Al255": 2.95}}, {"eV_higher": 1.89, "net_spin_moment_mu_B": 1, "new_bonds_angstrom": {"O152–Al273": 2.08, "O155–Al273": 1.99, "O182–C286": 1.45, "O184–Al210": 1.91, "Al186–O272": 2.15, "O226–Al268": 2.08, "O239–C286": 1.38}, "broken_bonds_angstrom": {"O152–Al268": 2.32, "O182–Al273": 3.68, "Al209–O252": 2.42, "O239–Al255": 3.04}}]}}, {"charge": "0", "formation_energy_eV": {"HSE06": 3.09, "HISS": 3.16, "r²SCAN": 3.16}, "in_HSE06": {"net_spin_moment_mu_B": 0, "atoms": [{"atom": "C286", "bonds_angstrom": {"O262": 1.246, "O227": 1.313, "Al255": 1.922}, "bond_angles_degrees": [117.2, 117.7, 122.7], "iao_charge": 0.27}, {"atom": "C15", "bonds_angstrom": {"Si27": 1.852, "Si29": 1.873, "Si30": 1.883, "Al224": 2.107}, "bond_angles_degrees": [106.9, 107.5, 109.2, 109.6, 110.4, 113.3], "iao_charge": -1.08, "iao_charge_in_the_clean_stack": -0.57}, {"atom": "O173", "bonds_angstrom": {"Al224": 1.739, "Al251": 1.83}, "bond_angles_degrees": [112.6, 120.7, 125.6], "iao_charge": -0.91, "iao_charge_in_the_clean_stack": -0.62}, {"atom": "O182", "bonds_angstrom": {"Al209": 1.819, "Al210": 1.829, "Al233": 1.909}, "bond_angles_degrees": [93.3, 99.3, 159.5], "iao_charge": -0.89, "iao_charge_in_the_clean_stack": -0.86}, {"atom": "Al273", "bonds_angstrom": {"O226": 1.828, "O191": 1.842, "O238": 1.856, "O155": 1.939, "O152": 2.237}, "iao_charge": 1.3, "iao_charge_in_the_clean_stack": 1.32}, {"atom": "O187", "bonds_angstrom": {"Al208": 1.828, "Al231": 1.905}, "bond_angles_degrees": [110.2, 116.9, 127.2], "iao_charge": -0.88, "iao_charge_in_the_clean_stack": -0.9}, {"atom": "Al243", "bonds_angstrom": {"O285": 1.755, "O194": 1.792, "O211": 1.813, "O205": 1.864}, "bond_angles_degrees": [86.1, 96.8, 109.9, 113.4, 115.4, 129.9], "iao_charge": 1.37, "iao_charge_in_the_clean_stack": 1.38}, {"atom": "Al209", "bonds_angstrom": {"O212": 1.768, "O182": 1.819, "O250": 1.826, "O242": 1.918, "O204": 1.948}, "iao_charge": 1.33, "iao_charge_in_the_clean_stack": 1.28}], "new_bonds_angstrom": {"C15–Al224": 2.11, "O152–Al273": 2.24, "O155–Al273": 1.94, "O173–Al251": 1.83, "O184–Al210": 2.07, "O187–Al231": 1.91, "O205–Al243": 1.86, "O226–Al268": 2.07, "O227–C286": 1.31, "Al231–O239": 1.86, "Al255–C286": 1.92, "O262–C286": 1.25}, "broken_bonds_angstrom": {"C15–O173": 2.79, "O182–Al273": 3.35, "O187–Al243": 3.32, "Al209–O252": 2.52, "Al224–O227": 3.5, "O227–Al249": 3.59, "O227–Al255": 2.78, "Al231–O262": 3.18, "O239–Al255": 3.56, "Al255–O262": 2.73}, "largest_move_of_a_host_atom_angstrom": {"within 5 Å": 1.55, "beyond": 1.33}, "included_correction_for_periodic_images_eV": -0.08, "near_atoms_angstrom": {"C286": [0.0, 0.0, 0.0], "O262": [-1.02, -0.17, 0.7], "O227": [0.87, 0.96, 0.22], "Al255": [-1.47, -1.1], "O239": [-0.87, -1.49], "O173": [0.56, -0.02, 2.6], "Al251": [1.0, 1.63, 1.94], "O252": [2.26, -1.33, -1.22], "O240": [0.11, -2.92, -0.3], "Al224": [-1.1, -0.52, 2.72], "Al210": [1.01, 2.15, -1.91], "Al267": [-1.13, 2.88, -0.08], "O229": [-0.57, 2.63, 1.67], "O272": [0.13, -1.62, -2.79], "O182": [1.72, 0.67, -2.72], "Al231": [-2.67, 1.28, -1.6], "O178": [2.85, 1.68], "Al249": [1.69, -1.35, 2.85], "O194": [-2.43, 0.1, -3.02], "Al233": [1.92, -1.15, -3.28], "Al209": [3.41, 0.75, -2.05], "O250": [2.89, 2.42, -1.5], "O212": [4.18, 0.17, -0.57], "O204": [3.77, -0.84, -3.11], "C15": [-1.04, -0.57, 4.82], "O187": [-3.55, 2.75, -2.44], "O205": [-1.22, -0.64, -5.07], "Al243": [-2.62, 0.54, -4.75], "Si30": [-0.59, 1.17, 5.4], "O191": [0.99, 1.4, -5.36], "Al208": [-3.25, 4.41, -1.75], "Si29": [0.26, -1.74, 5.5], "O242": [5.08, 1.31, -2.81], "O285": [-2.13, 2.18, -5.17], "Si27": [-2.7, -1.06, 5.48], "O211": [-4.41, 0.28, -4.85], "Al273": [2.78, 1.52, -5.78], "Al253": [-5.09, 2.71, -3.29], "O238": [4.16, 0.41, -5.22], "O226": [3.15, 3.19, -5.14], "O155": [2.34, 0.18, -7.12], "O152": [4.47, 2.27, -7.05]}}, "change of HSE06's formation energy in a cell of twice the area, eV": 0.04, "higher_forms_without_the_electronic_search": {"r²SCAN": [{"eV_higher": 1.12, "net_spin_moment_mu_B": 0, "new_bonds_angstrom": {"O166–Al263": 1.83, "O174–Al234": 1.98, "O174–C286": 1.48, "Al197–O278": 2.22, "O226–Al268": 2.12, "Al234–O283": 1.9, "O250–C286": 1.47, "Al251–C286": 1.98, "Al277–C286": 1.97}, "broken_bonds_angstrom": {"O174–Al251": 2.96, "O174–Al277": 2.61, "Al234–O250": 2.78, "Al248–O278": 2.44, "Al263–O283": 3.43}}, {"eV_higher": 1.18, "net_spin_moment_mu_B": 0, "new_bonds_angstrom": {"O184–Al210": 2.08, "O187–Al231": 1.87, "O205–Al243": 1.88, "Al231–C286": 1.98, "O239–C286": 1.45, "O262–C286": 1.52, "Al267–C286": 1.92}, "broken_bonds_angstrom": {"O187–Al243": 3.44, "O219–Al231": 2.4, "O227–Al255": 2.73, "Al231–O262": 2.64, "O239–Al267": 2.85}}, {"eV_higher": 1.31, "net_spin_moment_mu_B": 0, "new_bonds_angstrom": {"O174–Al234": 1.98, "O174–C286": 1.43, "O250–C286": 1.6, "Al251–C286": 1.99, "Al277–C286": 1.97}, "broken_bonds_angstrom": {"O174–Al251": 2.99, "O174–Al277": 2.62}}, {"eV_higher": 1.51, "net_spin_moment_mu_B": 0, "new_bonds_angstrom": {"O166–Al263": 1.92, "O174–Al261": 1.89, "O184–Al210": 2.02, "Al193–O225": 2.26, "Al197–O278": 2.07, "O212–C286": 1.52, "O218–Al228": 2.2, "O226–Al268": 2.0, "Al234–O283": 1.83, "O250–Al277": 2.07, "O250–C286": 1.49, "Al251–C286": 2.1, "Al263–C286": 2.08}, "broken_bonds_angstrom": {"O174–Al251": 2.55, "O182–Al233": 2.91, "Al188–O283": 2.47, "Al207–O282": 2.78, "Al209–O250": 2.82, "Al248–O278": 2.65, "Al263–O283": 3.38}}, {"eV_higher": 1.75, "net_spin_moment_mu_B": 0, "new_bonds_angstrom": {"O168–Al214": 2.14, "O174–Al261": 1.99, "O184–Al210": 2.02, "Al197–O278": 2.08, "O212–C286": 1.5, "O218–Al228": 2.15, "Al222–O282": 2.08, "O226–Al268": 2.01, "Al234–O283": 1.87, "O250–Al277": 2.05, "O250–C286": 1.51, "Al251–C286": 2.12, "Al263–C286": 2.07}, "broken_bonds_angstrom": {"O182–Al233": 2.91, "Al188–O283": 3.17, "Al207–O282": 2.91, "Al209–O250": 2.72, "Al248–O278": 2.59}}, {"eV_higher": 1.88, "net_spin_moment_mu_B": 0, "new_bonds_angstrom": {"O187–Al231": 1.91, "O205–Al243": 1.89, "Al231–C286": 2.02, "Al255–C286": 1.97, "O262–C286": 1.29}, "broken_bonds_angstrom": {"O187–Al243": 3.34, "Al231–O262": 2.74, "Al255–O262": 2.74}}, {"eV_higher": 1.96, "net_spin_moment_mu_B": 0, "new_bonds_angstrom": {"O174–C286": 1.29, "O218–Al228": 2.1, "Al251–C286": 2.02, "Al263–C286": 2.02}, "broken_bonds_angstrom": {"O174–Al251": 2.88, "O174–Al263": 2.43}}, {"eV_higher": 2.02, "net_spin_moment_mu_B": 0, "new_bonds_angstrom": {"Al210–C286": 1.99, "Al231–O239": 1.89, "O239–C286": 1.3, "Al255–C286": 2.04}, "broken_bonds_angstrom": {"Al210–O239": 2.72, "O239–Al255": 2.81}}, {"eV_higher": 2.13, "net_spin_moment_mu_B": 0, "new_bonds_angstrom": {"O170–Al244": 2.14, "O174–C286": 1.59, "Al207–C286": 2.18, "O212–C286": 1.49, "Al222–O282": 2.15, "Al251–C286": 2.04}, "broken_bonds_angstrom": {"O174–Al251": 2.75, "Al207–O282": 2.92}}, {"eV_higher": 2.24, "net_spin_moment_mu_B": 2, "new_bonds_angstrom": {"Al210–O226": 1.96, "O223–Al273": 2.06, "Al231–C286": 2.23, "O239–C286": 1.28, "Al267–C286": 2.04}, "broken_bonds_angstrom": {"O239–Al255": 3.12, "O239–Al267": 2.72}}, {"eV_higher": 2.34, "net_spin_moment_mu_B": 2, "new_bonds_angstrom": {"Al210–C286": 1.94, "Al231–O239": 1.88, "O239–C286": 1.31, "Al255–C286": 2.23}, "broken_bonds_angstrom": {"Al210–O239": 2.79, "O239–Al255": 2.95}}, {"eV_higher": 2.41, "net_spin_moment_mu_B": 0, "new_bonds_angstrom": {"Al210–O226": 1.94, "O223–Al273": 2.05, "Al231–C286": 2.35, "O239–C286": 1.26, "Al255–C286": 2.1, "Al267–C286": 2.13}, "broken_bonds_angstrom": {"O239–Al255": 3.11, "O239–Al267": 2.51}}, {"eV_higher": 2.57, "net_spin_moment_mu_B": 0, "new_bonds_angstrom": {"Al231–O239": 2.05, "Al234–C286": 1.98, "O250–Al277": 1.97, "O250–C286": 1.29}, "broken_bonds_angstrom": {"Al209–O250": 2.79, "Al234–O250": 2.76, "O239–Al255": 2.75}}, {"eV_higher": 2.7, "net_spin_moment_mu_B": 0, "new_bonds_angstrom": {"Al210–C286": 1.96, "Al231–O239": 2.06, "O239–C286": 1.35, "Al251–C286": 2.19}, "broken_bonds_angstrom": {"Al209–O252": 2.45, "Al210–O239": 2.65, "O239–Al255": 2.81}}, {"eV_higher": 2.73, "net_spin_moment_mu_B": 0, "new_bonds_angstrom": {"Al210–O226": 1.84, "O223–Al273": 1.98, "Al231–O239": 2.1, "O239–C286": 1.32, "Al251–C286": 2.2, "Al255–C286": 2.0}, "broken_bonds_angstrom": {"Al210–O239": 3.19, "O239–Al255": 2.79}}, {"eV_higher": 2.79, "net_spin_moment_mu_B": 0, "new_bonds_angstrom": {"O166–Al249": 2.29, "O170–Al244": 2.14, "O178–Al251": 2.19, "Al210–C286": 2.0, "Al231–O239": 1.89, "O250–C286": 1.38, "Al251–C286": 2.14}, "broken_bonds_angstrom": {"Al210–O250": 2.7, "O239–Al255": 2.88}}, {"eV_higher": 2.96, "net_spin_moment_mu_B": 0, "new_bonds_angstrom": {"O239–C286": 1.36, "Al251–C286": 2.13, "Al255–C286": 2.01}, "broken_bonds_angstrom": {"O239–Al255": 2.9}}]}}, {"charge": "−1", "formation_energy_eV": {"HSE06": 6.19, "HISS": 6.48, "r²SCAN": 5.73}, "in_HSE06": {"net_spin_moment_mu_B": 1, "atoms": [{"atom": "C286", "bonds_angstrom": {"O174": 1.402, "Al251": 1.892, "Al277": 1.9}, "bond_angles_degrees": [106.6, 121.5, 131.9], "iao_charge": -0.5}, {"atom": "O174", "bonds_angstrom": {"C286": 1.402, "Al263": 1.745, "Al234": 1.999}, "bond_angles_degrees": [108.0, 114.4, 128.7], "iao_charge": -0.57, "iao_charge_in_the_clean_stack": -0.87}, {"atom": "Al251", "bonds_angstrom": {"O166": 1.725, "O229": 1.792, "O227": 1.825, "C286": 1.892}, "bond_angles_degrees": [101.2, 101.3, 101.6, 107.3, 109.5, 134.6], "iao_charge_in_the_clean_stack": 1.34}, {"atom": "Al277", "bonds_angstrom": {"O184": 1.728, "O225": 1.733, "O241": 1.806, "C286": 1.9}, "bond_angles_degrees": [99.4, 103.9, 104.1, 109.2, 119.0, 122.0], "iao_charge": 1.2, "iao_charge_in_the_clean_stack": 1.34}], "new_bonds_angstrom": {"O174–Al234": 2.0, "O174–C286": 1.4, "Al251–C286": 1.89, "Al277–C286": 1.9}, "broken_bonds_angstrom": {"O174–Al251": 3.01, "O174–Al277": 2.66}, "largest_move_of_a_host_atom_angstrom": {"within 5 Å": 1.23, "beyond": 0.18}, "hirshfeld_spins": {"C286": 0.59, "O174": 0.1}, "hyperfine_couplings_MHz": [{"atom": "C286", "isotope": "C-13", "isotropic": 54.7, "principal_values": [-15.1, -12.4, 191.6]}, {"atom": "Al251", "isotope": "Al-27", "isotropic": -52.0, "principal_values": [-56.7, -54.0, -45.4]}, {"atom": "Al277", "isotope": "Al-27", "isotropic": -45.8, "principal_values": [-48.8, -48.4, -40.3]}, {"atom": "O174", "isotope": "O-17", "isotropic": -7.3, "principal_values": [-38.6, 7.4, 9.4]}], "localised_orbitals": [{"eV": 0.39, "spin": "down", "filling": 1.0, "share_on_the_near_atoms": 0.64, "largest_shares": {"C286": 0.25, "O166": 0.13, "O174": 0.09, "C1": 0.07}}, {"eV": 0.9, "spin": "up", "filling": 1.0, "share_on_the_near_atoms": 0.93, "largest_shares": {"O174": 0.12}}, {"eV": 3.91, "spin": "down", "filling": 0.0, "share_on_the_near_atoms": 0.52, "largest_shares": {"C286": 0.29}}], "included_correction_for_periodic_images_eV": 0.13, "near_atoms_angstrom": {"Al255": [0.18, -0.78, -0.66], "O227": [0.42, -0.21, 1.34], "O262": [-1.53, -0.45, -0.07], "O239": [-0.07, 1.55, -1.13], "Al224": [-1.28, -0.62, 1.75], "O252": [1.94, -0.69, -1.04], "Al251": [0.93, 1.48, 1.79], "O240": [0.09, -2.58, -0.26], "Al231": [-2.58, 0.57, -0.99], "O272": [-0.03, -1.31, -2.51], "O229": [-0.59, 2.39, 1.53], "Al267": [-1.02, 2.84, -0.29], "Al210": [1.2, 2.23, -2.14], "O178": [2.73, -0.63, 1.86], "O173": [-0.48, -0.74, 3.5], "C286": [2.21, 2.71, 1.13], "O182": [1.94, 0.86, -3.1], "O166": [1.22, 1.32, 3.49], "O184": [0.15, 4.25, -0.34], "O174": [3.6, 2.64, 1.01], "Al277": [1.69, 4.4, 0.43], "Al234": [4.12, 3.42, -0.76], "Al263": [4.46, 2.72], "O225": [1.91, -5.36, 1.51], "O241": [3.15, 4.97]}}, "change of HSE06's formation energy in a cell of twice the area, eV": -0.16, "higher_forms_without_the_electronic_search": {"HSE06": [{"eV_higher": 0.05, "net_spin_moment_mu_B": 1, "new_bonds_angstrom": {"O166–Al263": 1.88, "O174–Al234": 2.02, "O174–C286": 1.4, "Al251–C286": 1.93, "Al263–C286": 2.03, "Al277–C286": 1.92}, "broken_bonds_angstrom": {"O174–Al251": 3.05, "O174–Al277": 2.7, "Al263–O283": 3.43}}], "r²SCAN": [{"eV_higher": 0.13, "net_spin_moment_mu_B": 1, "new_bonds_angstrom": {"O174–C286": 1.43, "Al234–C286": 2.07, "Al263–C286": 1.89}, "broken_bonds_angstrom": {"O174–Al263": 2.92}}, {"eV_higher": 0.3, "net_spin_moment_mu_B": 1, "new_bonds_angstrom": {"O166–Al263": 1.91, "O174–Al261": 1.78, "O184–Al210": 2.13, "Al193–O225": 2.11, "Al197–O278": 2.16, "O226–Al268": 2.01, "Al234–O283": 1.97, "O250–C286": 1.45, "Al251–C286": 2.03, "Al263–C286": 2.02}, "broken_bonds_angstrom": {"O174–Al251": 2.7, "O182–Al233": 2.57, "Al248–O278": 2.47, "Al263–O283": 3.35}}, {"eV_higher": 0.43, "net_spin_moment_mu_B": 1, "new_bonds_angstrom": {"O155–Al273": 1.93, "O173–Al251": 1.82, "O205–Al243": 1.87, "O226–Al268": 2.08, "O227–C286": 1.43, "Al231–O239": 1.82, "Al255–C286": 1.85, "O262–C286": 1.34}, "broken_bonds_angstrom": {"C15–O173": 2.81, "O182–Al273": 3.24, "O187–Al243": 3.31, "Al209–O252": 2.57, "Al224–O227": 3.43, "O227–Al249": 3.71, "O227–Al255": 2.84, "Al231–O262": 2.87, "O239–Al255": 3.71, "Al255–O262": 2.83}}, {"eV_higher": 0.51, "net_spin_moment_mu_B": 1, "new_bonds_angstrom": {"O174–Al261": 1.88, "O174–C286": 1.49, "Al193–O225": 2.21, "Al251–C286": 1.96, "Al263–C286": 2.0}, "broken_bonds_angstrom": {"O174–Al251": 2.56, "O174–Al263": 2.76}}, {"eV_higher": 0.78, "net_spin_moment_mu_B": 1, "new_bonds_angstrom": {"O174–Al261": 1.89, "O212–C286": 1.47, "Al222–O282": 2.04, "O226–Al268": 2.05, "Al251–C286": 2.11, "Al263–C286": 2.04}, "broken_bonds_angstrom": {"O174–Al263": 2.86, "Al183–O212": 2.29, "Al207–O282": 2.72, "Al248–O278": 2.49}}, {"eV_higher": 0.81, "net_spin_moment_mu_B": 1, "new_bonds_angstrom": {"Al186–O272": 2.18, "Al210–C286": 1.91, "Al231–O239": 1.8, "Al255–C286": 1.97}, "broken_bonds_angstrom": {"Al210–O239": 2.72, "O239–Al255": 2.85}}, {"eV_higher": 1.19, "net_spin_moment_mu_B": 1, "new_bonds_angstrom": {"O166–Al249": 2.23, "O170–Al244": 2.14, "Al176–O282": 2.1, "O178–Al251": 2.24, "Al210–C286": 1.94, "Al231–O239": 1.89, "O250–C286": 1.47, "Al251–C286": 2.07, "Al277–C286": 2.38}, "broken_bonds_angstrom": {"Al210–O250": 2.74, "O239–Al255": 2.87}}, {"eV_higher": 1.53, "net_spin_moment_mu_B": 1, "new_bonds_angstrom": {"Al186–O272": 2.17, "Al210–O226": 2.05, "O223–Al273": 2.08, "Al231–C286": 2.14, "O239–C286": 1.37, "Al255–C286": 2.05, "Al267–C286": 2.02}, "broken_bonds_angstrom": {"O239–Al255": 3.12, "O239–Al267": 2.47}}, {"eV_higher": 1.59, "net_spin_moment_mu_B": 1, "new_bonds_angstrom": {"Al186–O272": 2.17, "Al210–C286": 1.91, "Al231–O239": 1.93, "O239–C286": 1.39, "Al267–C286": 1.91}, "broken_bonds_angstrom": {"Al210–O239": 2.72, "O239–Al267": 2.79}}]}}, {"charge": "−2", "formation_energy_eV": {"HSE06": 8.14, "HISS": 9.02, "r²SCAN": 7.14}, "in_HSE06": {"net_spin_moment_mu_B": 0, "atoms": [{"atom": "C286", "bonds_angstrom": {"O250": 1.597, "Al277": 1.993, "Al251": 2.021, "Al263": 2.065}, "bond_angles_degrees": [79.0, 92.8, 97.9, 104.3, 120.0, 151.4], "iao_charge": -0.76}, {"atom": "O157", "bonds_angstrom": {"Si142": 1.65, "Al248": 1.805}, "bond_angles_degrees": [127.6], "iao_charge": -0.88, "iao_charge_in_the_clean_stack": -0.86}, {"atom": "Al268", "bonds_angstrom": {"O278": 1.813, "O257": 1.92, "O152": 1.931, "O226": 1.932, "O153": 1.953}, "iao_charge": 1.29, "iao_charge_in_the_clean_stack": 1.31}, {"atom": "O174", "bonds_angstrom": {"Al261": 1.766, "Al277": 1.819, "Al263": 1.903}, "bond_angles_degrees": [97.9, 104.4, 148.2], "iao_charge": -0.91, "iao_charge_in_the_clean_stack": -0.87}, {"atom": "Al251", "bonds_angstrom": {"O229": 1.762, "O227": 1.807, "O166": 1.899, "C286": 2.021}, "bond_angles_degrees": [99.1, 99.8, 103.8, 107.0, 117.8, 126.1], "iao_charge": 1.19, "iao_charge_in_the_clean_stack": 1.34}, {"atom": "Al248", "bonds_angstrom": {"O157": 1.805, "O202": 1.818, "O160": 1.874, "O285": 1.876}, "bond_angles_degrees": [84.7, 88.0, 96.7, 104.7, 105.6, 155.8], "iao_charge": 1.33, "iao_charge_in_the_clean_stack": 1.31}, {"atom": "O278", "bonds_angstrom": {"Al253": 1.764, "Al268": 1.813, "Al197": 2.047}, "bond_angles_degrees": [100.9, 116.0, 120.5], "iao_charge": -0.89, "iao_charge_in_the_clean_stack": -0.88}, {"atom": "Al263", "bonds_angstrom": {"O167": 1.837, "O174": 1.903, "O166": 1.941, "O171": 1.961, "C286": 2.065}, "iao_charge_in_the_clean_stack": 1.36}], "new_bonds_angstrom": {"O166–Al263": 1.94, "O174–Al261": 1.77, "Al197–O278": 2.05, "O226–Al268": 1.93, "O250–C286": 1.6, "Al251–C286": 2.02, "Al263–C286": 2.07, "Al277–C286": 1.99}, "broken_bonds_angstrom": {"O157–Al268": 2.51, "O174–Al251": 2.59, "Al248–O278": 2.64, "Al263–O283": 3.44}, "largest_move_of_a_host_atom_angstrom": {"within 5 Å": 1.8, "beyond": 0.67}, "localised_orbitals": [{"eV": 0.3, "spin": "both", "filling": 1.0, "share_on_the_near_atoms": 0.76, "largest_shares": {"C286": 0.4, "Al277": 0.07, "O250": 0.06}}], "included_correction_for_periodic_images_eV": 0.45, "near_atoms_angstrom": {"Al255": [0.2, -0.83, -0.65], "O227": [0.44, -0.2, 1.26], "O262": [-1.52, -0.53, -0.08], "O239": [-0.03, 1.51, -1.04], "Al224": [-1.25, -0.67, 1.74], "Al251": [0.87, 1.55, 1.48], "O252": [1.97, -0.68, -1.05], "O240": [0.12, -2.64, -0.28], "O272": [-0.01, -1.26, -2.51], "Al231": [-2.59, 0.52, -0.98], "O229": [-0.7, 1.48], "Al267": [-1.09, 2.81, -0.32], "Al210": [1.23, 2.29], "O178": [2.76, -0.65, 1.84], "O173": [-0.4, -0.6, 3.46], "C286": [2.43, 2.51, 0.65], "O250": [2.8, 2.25, -0.88], "O182": [2.08, 1.1, -2.99], "O166": [1.47, 1.51, 3.29], "Al277": [1.67, 4.35, 0.66], "Al263": [2.94, 2.59, 2.65], "O174": [1.55, 3.87, 2.41], "O171": [4.03, 3.44], "O285": [-2.27, -5.08], "Al261": [5.31, 3.01], "O167": [3.83, 3.97, 3.48], "O226": [2.92, 3.1, -4.96], "Al253": [-5.57, 2.73, -3.2], "O202": [-2.45, 5.12, -5.1], "Al248": [-3.18, 3.72, -6.0], "O278": [-5.46, 2.92, -4.95], "O160": [-1.67, 3.74, -7.11], "Al197": [-5.51, 1.19, -6.04], "Al268": [4.43, 3.93, -5.85], "O152": [4.45, 2.43, -7.07], "O257": [5.1, -5.57, -4.8], "O157": [-4.5, 4.43, -7.01], "O153": [3.62, 5.29, -6.98], "Si142": [-4.56, 4.55, -8.65]}}, "change of HSE06's formation energy in a cell of twice the area, eV": -0.16, "higher_forms_without_the_electronic_search": {"HSE06": [{"eV_higher": 0.05, "net_spin_moment_mu_B": 0, "new_bonds_angstrom": {"O166–Al263": 1.91, "O174–Al261": 1.83, "Al263–C286": 1.9, "Al277–C286": 1.94}, "broken_bonds_angstrom": {"O174–Al251": 2.38, "Al263–O283": 3.53}}], "r²SCAN": [{"eV_higher": 0.03, "net_spin_moment_mu_B": 0, "new_bonds_angstrom": {"O166–Al263": 1.82, "O174–Al261": 1.82, "Al193–O225": 2.21, "Al197–O278": 2.19, "O226–Al268": 2.2, "O239–Al251": 1.93, "Al251–C286": 1.98, "Al263–C286": 1.92, "Al277–C286": 1.99}, "broken_bonds_angstrom": {"O166–Al251": 2.59, "O174–Al251": 2.75, "O239–Al255": 2.68, "Al263–O283": 3.69}}, {"eV_higher": 0.61, "net_spin_moment_mu_B": 0, "new_bonds_angstrom": {"O166–Al249": 2.25, "O174–Al261": 1.82, "Al197–O278": 2.04, "O212–C286": 1.68, "Al222–O282": 2.07, "O226–Al268": 1.94, "Al234–C286": 2.35, "Al251–C286": 2.1, "Al263–C286": 1.98}, "broken_bonds_angstrom": {"O157–Al268": 2.49, "O174–Al263": 2.92, "Al183–O212": 2.38, "Al207–O282": 2.67, "Al248–O278": 2.67}}, {"net_spin_moment_mu_B": 0, "new_bonds_angstrom": {"O174–Al234": 1.85, "O174–C286": 1.55, "Al251–C286": 1.88, "Al277–C286": 1.89}, "broken_bonds_angstrom": {"O174–Al251": 3.07, "O174–Al277": 2.75}}, {"eV_higher": 1.12, "net_spin_moment_mu_B": 0, "new_bonds_angstrom": {"O170–Al244": 2.13, "Al176–O178": 2.03, "Al207–C286": 1.99, "O212–C286": 1.63, "Al251–C286": 2.07, "Al254–O282": 2.12, "Al263–C286": 2.05}, "broken_bonds_angstrom": {"Al207–O282": 3.26}}, {"eV_higher": 1.52, "net_spin_moment_mu_B": 0, "new_bonds_angstrom": {"Al210–C286": 1.93, "O219–Al222": 1.86, "Al231–O239": 1.75, "O239–C286": 1.56, "Al251–C286": 2.33, "Al255–C286": 2.07}, "broken_bonds_angstrom": {"Al210–O239": 2.91, "O219–Al267": 3.18, "O239–Al255": 2.83}}, {"eV_higher": 1.84, "net_spin_moment_mu_B": 0, "new_bonds_angstrom": {"Al186–O272": 2.21, "Al210–C286": 1.89, "Al231–O239": 1.81, "O239–C286": 1.58, "Al251–C286": 2.15, "Al255–C286": 1.98}, "broken_bonds_angstrom": {"Al210–O239": 2.51, "O239–Al255": 2.82}}, {"eV_higher": 1.9, "net_spin_moment_mu_B": 0, "new_bonds_angstrom": {"O166–Al249": 2.16, "O170–Al244": 2.14, "Al176–O282": 2.17, "O178–Al251": 2.27, "Al210–C286": 1.9, "Al231–O239": 1.86, "O250–C286": 1.57, "Al251–C286": 2.01, "Al277–C286": 2.02}, "broken_bonds_angstrom": {"Al210–O250": 2.73, "O239–Al255": 2.9}}, {"eV_higher": 2.16, "net_spin_moment_mu_B": 0, "new_bonds_angstrom": {"Al210–C286": 1.89, "Al231–O239": 1.9, "O239–C286": 1.53, "Al267–C286": 1.91}, "broken_bonds_angstrom": {"Al210–O239": 2.63, "O239–Al267": 2.75}}]}}, {"charge": "−3", "formation_energy_eV": {"HSE06": 10.45, "HISS": 11.55, "r²SCAN": 8.9}, "in_HSE06": {"net_spin_moment_mu_B": 1, "atoms": [{"atom": "C286", "bonds_angstrom": {"Al263": 1.913, "Al251": 2.005, "Al277": 2.07, "Al234": 2.162}, "bond_angles_degrees": [79.9, 81.3, 100.1, 107.8, 116.9, 151.2], "iao_charge": -0.94}, {"atom": "O157", "bonds_angstrom": {"Si142": 1.645, "Al248": 1.804}, "bond_angles_degrees": [128.2], "iao_charge": -0.88, "iao_charge_in_the_clean_stack": -0.86}, {"atom": "Al268", "bonds_angstrom": {"O278": 1.812, "O257": 1.923, "O226": 1.931, "O152": 1.932, "O153": 1.968}, "iao_charge": 1.29, "iao_charge_in_the_clean_stack": 1.31}, {"atom": "O174", "bonds_angstrom": {"Al261": 1.73, "Al251": 1.787, "Al277": 1.85}, "bond_angles_degrees": [93.8, 100.0, 161.7], "iao_charge": -0.92, "iao_charge_in_the_clean_stack": -0.87}, {"atom": "Al263", "bonds_angstrom": {"O167": 1.815, "O171": 1.883, "O283": 1.9, "C286": 1.913}, "bond_angles_degrees": [80.7, 105.1, 107.1, 111.1, 111.8, 132.4], "iao_charge_in_the_clean_stack": 1.36}, {"atom": "O227", "bonds_angstrom": {"Al224": 1.777, "Al249": 1.884, "Al255": 1.919}, "bond_angles_degrees": [94.4, 98.2, 137.2], "iao_charge": -0.89, "iao_charge_in_the_clean_stack": -0.86}, {"atom": "Al251", "bonds_angstrom": {"O166": 1.749, "O174": 1.787, "O229": 1.828, "C286": 2.005}, "bond_angles_degrees": [80.8, 88.8, 105.9, 109.3, 116.8, 133.9], "iao_charge": 1.2, "iao_charge_in_the_clean_stack": 1.34}, {"atom": "Al248", "bonds_angstrom": {"O157": 1.804, "O202": 1.814, "O160": 1.867, "O285": 1.874}, "bond_angles_degrees": [84.7, 88.8, 97.0, 103.4, 106.2, 155.4], "iao_charge": 1.33, "iao_charge_in_the_clean_stack": 1.31}], "new_bonds_angstrom": {"O174–Al261": 1.73, "Al197–O278": 2.06, "O226–Al268": 1.93, "Al234–C286": 2.16, "Al251–C286": 2.0, "Al263–C286": 1.91, "Al277–C286": 2.07}, "broken_bonds_angstrom": {"O157–Al268": 2.54, "O174–Al263": 3.26, "O227–Al251": 2.55, "Al248–O278": 2.62}, "largest_move_of_a_host_atom_angstrom": {"within 5 Å": 1.97, "beyond": 0.69}, "hirshfeld_spins": {"C286": 0.61}, "hyperfine_couplings_MHz": [{"atom": "C286", "isotope": "C-13", "isotropic": 95.9, "principal_values": [30.7, 31.2, 225.9]}, {"atom": "O174", "isotope": "O-17", "isotropic": -42.5, "principal_values": [-66.5, -30.6, -30.4]}, {"atom": "O250", "isotope": "O-17", "isotropic": -25.6, "principal_values": [-41.8, -17.6, -17.4]}, {"atom": "Al277", "isotope": "Al-27", "isotropic": 21.6, "principal_values": [16.3, 17.2, 31.4]}], "localised_orbitals": [{"eV": 0.41, "spin": "down", "filling": 1.0, "share_on_the_near_atoms": 0.64, "largest_shares": {"C286": 0.32, "C13": 0.08, "O250": 0.06, "Al263": 0.05}}, {"eV": 0.97, "spin": "up", "filling": 1.0, "share_on_the_near_atoms": 0.89, "largest_shares": {"C286": 0.55, "O174": 0.11}}, {"eV": 4.07, "spin": "down", "filling": 0.0, "share_on_the_near_atoms": 0.91, "largest_shares": {"C286": 0.53}}], "included_correction_for_periodic_images_eV": 0.99, "near_atoms_angstrom": {"Al255": [0.21, -0.76, -0.56], "O227": [0.45, -0.27, 1.28], "O262": [-1.55, -0.5, -0.07], "O239": [-0.13, 1.47, -1.2], "Al224": [-1.23, -0.62, 1.74], "O252": [1.96, -0.68, -1.08], "O240": [0.14, -2.6, -0.25], "O229": [-0.61, 2.25, 1.46], "Al231": [-2.57, 0.54, -0.99], "O272": [-0.04, -1.35, -2.51], "Al267": [-1.0, 2.75, -0.27], "Al251": [1.15, 1.93], "Al249": [1.3, -0.98, 2.81], "Al210": [1.17, 2.25], "O178": [2.79, -0.67, 1.85], "O173": [-0.49, -0.7, 3.5], "O182": [1.92, 0.89, -3.11], "O166": [1.27, 1.24, 3.45], "C286": [2.87, 2.63, 1.05], "O174": [3.83, 2.34], "Al277": [1.79, 4.35, 0.69], "Al234": [3.98, 3.41, -0.63], "Al263": [4.22, 2.72, 2.41], "O171": [4.21, 1.17, 3.49], "O285": [-2.27, -5.09], "Al261": [0.68, 5.37, 2.98], "O226": [2.9, 3.08, -4.97], "O167": [3.75, 4.07, 3.53], "O283": [-5.52, 3.97, 1.97], "O202": [-2.44, 5.12, -5.09], "Al248": [-3.18, 3.73, -5.99], "O278": [-5.45, 2.9, -4.95], "O160": [-1.71, 3.72, -7.13], "Al268": [4.42, 3.91, -5.82], "O152": [4.44, 2.43, -7.06], "O257": [5.12, -5.58, -4.79], "O157": [-4.5, 4.43, -7.01], "O153": [3.61, 5.28, -6.97], "Si142": [-4.56, 4.55, -8.65]}}, "higher_forms_without_the_electronic_search": {"r²SCAN": [{"eV_higher": 0.14, "net_spin_moment_mu_B": 1, "new_bonds_angstrom": {"O166–Al263": 1.92, "O174–Al261": 1.75, "Al197–O278": 2.06, "O226–Al268": 1.96, "Al234–C286": 2.13, "Al251–C286": 1.98, "Al263–C286": 1.92}, "broken_bonds_angstrom": {"O157–Al268": 2.44, "O174–Al251": 2.57, "Al248–O278": 2.56, "Al263–O283": 3.51}}, {"eV_higher": 0.41, "net_spin_moment_mu_B": 1, "new_bonds_angstrom": {"O170–Al244": 1.93, "Al197–O278": 2.04, "Al207–O212": 2.01, "Al251–C286": 2.08, "Al254–O282": 2.1, "Al263–C286": 1.93, "Al277–C286": 2.14}, "broken_bonds_angstrom": {"O157–Al268": 2.49, "O170–Al207": 2.87, "O174–Al263": 3.24, "Al207–O282": 3.39, "Al248–O278": 2.59}}, {"eV_higher": 1.42, "net_spin_moment_mu_B": 1, "new_bonds_angstrom": {"O174–Al261": 1.83, "Al176–O178": 1.96, "Al188–O237": 2.24, "Al207–C286": 2.11, "Al222–O282": 1.99, "O237–Al263": 2.22, "Al251–C286": 1.99, "Al263–C286": 1.97}, "broken_bonds_angstrom": {"O174–Al263": 3.25, "Al207–O237": 2.88, "O227–Al251": 2.68, "O239–Al255": 2.56}}]}}, {"charge": "−4", "formation_energy_eV": {"HSE06": 13.23, "HISS": 14.9, "r²SCAN": 11.38}, "in_HSE06": {"net_spin_moment_mu_B": 0, "atoms": [{"atom": "C286", "bonds_angstrom": {"Al263": 1.883, "Al207": 2.051, "Al251": 2.074, "Al234": 2.108, "Al277": 2.13}, "iao_charge": -1.23}, {"atom": "O154", "bonds_angstrom": {"Si139": 1.616, "Al221": 1.802}, "bond_angles_degrees": [128.9], "iao_charge": -0.9, "iao_charge_in_the_clean_stack": -0.85}, {"atom": "Al274", "bonds_angstrom": {"O199": 1.793, "O189": 1.811, "O257": 1.818, "O153": 1.886}, "bond_angles_degrees": [83.6, 94.1, 99.3, 109.9, 110.8, 145.4], "iao_charge": 1.36, "iao_charge_in_the_clean_stack": 1.34}, {"atom": "O157", "bonds_angstrom": {"Si142": 1.644, "Al248": 1.795}, "bond_angles_degrees": [128.7], "iao_charge": -0.89, "iao_charge_in_the_clean_stack": -0.86}, {"atom": "Al268", "bonds_angstrom": {"O278": 1.801, "O152": 1.885, "O226": 1.906, "O257": 1.907, "O153": 2.035}, "iao_charge": 1.29, "iao_charge_in_the_clean_stack": 1.31}, {"atom": "O170", "bonds_angstrom": {"C7": 1.441, "Al244": 1.918}, "bond_angles_degrees": [125.6], "iao_charge": -0.68, "iao_charge_in_the_clean_stack": -0.65}, {"atom": "Al207", "bonds_angstrom": {"O178": 1.776, "O237": 1.875, "O212": 1.99, "O171": 1.996, "C286": 2.051}, "iao_charge": 1.19, "iao_charge_in_the_clean_stack": 1.28}, {"atom": "O174", "bonds_angstrom": {"Al261": 1.735, "Al251": 1.769, "Al277": 1.844}, "bond_angles_degrees": [91.1, 98.8, 169.7], "iao_charge": -0.94, "iao_charge_in_the_clean_stack": -0.87}], "new_bonds_angstrom": {"O170–Al244": 1.92, "O174–Al261": 1.73, "Al197–O278": 1.99, "Al207–O212": 1.99, "Al207–C286": 2.05, "O226–Al268": 1.91, "Al234–C286": 2.11, "Al251–C286": 2.07, "Al254–O282": 2.08, "Al263–C286": 1.88, "Al277–C286": 2.13}, "broken_bonds_angstrom": {"O154–Al274": 2.65, "O157–Al268": 2.64, "O170–Al207": 3.05, "O174–Al263": 3.21, "Al207–O282": 3.43, "O227–Al251": 2.45, "Al248–O278": 2.75}, "largest_move_of_a_host_atom_angstrom": {"within 5 Å": 2.03, "beyond": 1.24}, "localised_orbitals": [{"eV": 1.29, "spin": "both", "filling": 1.0, "share_on_the_near_atoms": 0.87, "largest_shares": {"C286": 0.48}}], "included_correction_for_periodic_images_eV": 1.59, "near_atoms_angstrom": {"Al255": [0.27, -0.5], "O227": [0.54, -0.29, 1.33], "O262": [-1.49, -0.52, -0.03], "O239": [-0.06, 1.35, -1.15], "Al224": [-1.26, -0.6, 1.79], "O252": [2.02, -1.09], "O240": [0.13, -2.61, -0.22], "O229": [-0.68, 2.07, 1.5], "Al231": [-2.51, 0.45, -1.02], "Al267": [-0.98, 2.63, -0.24], "O272": [-0.03, -1.46, -2.51], "Al251": [1.09, 2.0, 1.97], "Al210": [1.19, 2.14, -2.08], "O173": [-0.48, -0.65, 3.49], "O178": [3.02, -0.96, 1.74], "O182": [1.93, 0.77, -3.1], "C286": [2.96, 2.41], "O212": [4.08, 0.24, -0.26], "Al207": [3.82, 0.63, 1.68], "O174": [0.99, 3.72, 2.38], "Al277": [1.83, 4.18, 0.81], "Al234": [3.96, 3.2, -0.52], "Al244": [-4.43, -0.4, 2.88], "O171": [4.18, 1.43, 3.47], "O237": [-5.41, 0.48, 1.65], "Al263": [4.12, 3.0, 2.52], "Al261": [0.67, 5.31, 2.99], "O170": [5.16, -1.38, 3.55], "O226": [2.88, 2.95, -4.96], "Al221": [3.38, -1.25, -6.04], "O199": [4.24, -2.95, -4.94], "C7": [5.05, -1.94, 4.88], "O189": [-5.35, -4.61], "Al248": [-3.14, 3.7, -6.01], "O278": [-5.49, 2.76, -4.92], "Al268": [4.39, 3.78, -5.77], "Al274": [3.94, -4.63, -5.49], "O154": [3.11, -2.69, -7.09], "O257": [4.73, 5.34, -4.73], "O152": [4.45, 2.41, -7.07], "O157": [-4.46, 4.41, -7.0], "O153": [3.62, 5.26, -6.93], "Si139": [3.09, -2.78, -8.71], "Si142": [-4.55, 4.57, -8.64]}}, "change of HSE06's formation energy in a cell of twice the area, eV": 0.02, "higher_forms_without_the_electronic_search": {"r²SCAN": [{"net_spin_moment_mu_B": 0, "new_bonds_angstrom": {"O174–Al261": 1.7, "Al197–O278": 2.07, "Al234–C286": 1.97, "Al263–C286": 1.84, "Al277–C286": 1.99}, "broken_bonds_angstrom": {"O157–Al268": 2.46, "O174–Al263": 3.33, "O227–Al251": 2.65, "Al248–O278": 2.52}}, {"eV_higher": 0.54, "net_spin_moment_mu_B": 0, "new_bonds_angstrom": {"O166–Al263": 1.93, "O174–Al261": 1.72, "Al197–O278": 2.02, "O226–Al268": 1.94, "Al234–C286": 1.91, "Al263–C286": 1.83, "Al277–C286": 1.98}, "broken_bonds_angstrom": {"O157–Al268": 2.46, "O174–Al263": 2.89, "Al188–O219": 2.42, "Al234–O271": 2.64, "Al248–O278": 2.56, "Al263–O283": 3.3}}]}}], "to_add_to_HSE06's_formation_energies_eV": {"with C from 4H-SiC that is in equilibrium with the element Si": 0.55}, "agreement_of_the_functionals": {"formation_energies_of_one_sign": "7 of 7"}, "run_times": ["r²SCAN relaxation in our DFT code, 100 runs (285 to 286 atoms): 49 to 693 s each on 16 vCPUs (AMD EPYC, AMD EPYC 9755, Intel Xeon, Intel Xeon 6975P-C, Intel Xeon Platinum 8488C).", "search of the defect's forms with the learned potential PET-MAD, 2 runs (286 atoms): 898 to 1,009 s each on 16 vCPUs (AMD EPYC).", "r²SCAN single point with a search for lower states in our DFT code, 8 runs (285 to 286 atoms): 80 to 684 s each on 16 vCPUs (AMD EPYC, Intel Xeon).", "r²SCAN rough single points on the proposed forms in our DFT code, 6 runs (286 atoms): 71 to 249 s each on 16 vCPUs (AMD EPYC, Intel Xeon, Intel Xeon 6975P-C).", "relaxations with a learned potential, and not DFT, 14 runs (286 atoms): 14 to 27 s each on one shared H100.", "r²SCAN relaxation in our DFT code, 2 runs (285 to 286 atoms): 21 to 22 s each on one H100.", "r²SCAN single point with a search for lower states in our DFT code, 4 runs (286 atoms): 10 to 16 s each on one H100.", "HSE06 relaxation in our DFT code (285 atoms): 221 s on 16 vCPUs (AMD EPYC).", "HSE06 single point with a search for lower states in our DFT code (285 atoms): 33 s on one H200.", "HSE06 relaxation in our DFT code, 17 runs (286 to 571 atoms): 15 to 123 s each on one H100.", "HSE06 single point with a search for lower states in our DFT code, 14 runs (286 atoms): 29 to 88 s each on one H100.", "HISS single point with a search for lower states in our DFT code, 7 runs (286 atoms): 47 to 82 s each on one H100.", "HISS single point with a search for lower states in our DFT code (285 atoms): 75 s on one H200.", "TASK single point with a search for lower states in our DFT code, 7 runs (286 atoms): 11 to 19 s each on one H100.", "TASK single point with a search for lower states in our DFT code (285 atoms): 85 s on 16 vCPUs (AMD EPYC)."]}